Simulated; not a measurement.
{"formula": "Rh2HfAl", "space_group": "I4/mmm", "property": "orbital make-up of the electronic states", "method": {"name": "r²SCAN, with Löwdin's projections of the states", "program": "our DFT code", "known_error": "In our tests on 61 crystals, our DFT code and VASP agreed within 0.05 eV on a centre and 1 point on a share nine times in ten, but another choice of orbitals often changes a share by 10 to 60% of itself, and typically moves a centre by 0.1 eV, or by 0.3 for an early metal's d and 0.7 for a metal's p."}, "notes": ["Our DFT code projects the states on free atoms' orbitals, made orthogonal by Löwdin's method, and our own script averages over energy, so counts and shares are approximate.", "A shell's centre is the mean energy of the middle 80% of its filled states, over all its element's atoms, and its marks are the means around their 10% and 90% points. Its count includes its share of the bonds, so a formally empty shell has one too.", "Energies are from the Fermi level, and states are counted down to −12 eV, or −17 for Hf 5d and Al 3p. A shell may have gaps between its marks, so its centre is a mean and needn't be a level. Weight in a distant band can pull a mark far out, and the centre too.", "Densities of states are of both spins, and are converged to about 5%, except beside narrow peaks and in dips. Those at the Fermi level are averaged over about 0.1 eV, so beside a steep edge they take in its tail.", "The rest of the states lies in shells that aren't named, such as most elements' outer s, or in no orbital, as between the atoms. Most metals' empty p shells aren't projected on, so their neighbours' counts and shares take in part of that weight.", "These states are calculated without spin–orbit coupling, which would split Hf 5d."], "values": {"filled_shells": {"Rh 4d": {"electrons_per_atom": 8.3, "centre_eV": -3.34, "lower_mark_eV": -5.1, "upper_mark_eV": -1.8}, "Hf 5d": {"electrons_per_atom": 2.9, "centre_eV": -3.57, "lower_mark_eV": -6.1, "upper_mark_eV": -1.1}, "Al 3p": {"electrons_per_atom": 2.2, "centre_eV": -3.87, "lower_mark_eV": -6.1, "upper_mark_eV": -1.0}}, "states_at_the_fermi_level_per_eV_per_atom": 0.27, "mean_states_per_eV_per_atom_in_ranges_from_the_fermi_level": {"−1.5 to 0 eV": 0.32, "−0.3 to 0 eV": 0.25, "0 to 0.3 eV": 0.33, "0 to 1.5 eV": 0.55}, "shares_at_the_fermi_level_percent": {"Rh 4d": 47, "Hf 5d": 25, "Al 3p": 19, "the rest": 9}, "states_at_the_fermi_level_per_eV_per_atom_of_its_element": {"Rh 4d": 0.25, "Hf 5d": 0.27, "Al 3p": 0.21}}, "structure": {"cell": {"a": 4.259, "c": 6.759}, "sites": [["Rh", "4d", 0, 0.5, 0.25], ["Hf", "2a", 0, 0, 0], ["Al", "2b", 0, 0, 0.5]], "relaxed_in": "r²SCAN", "starting_structure": "a calculated one from the Open Quantum Materials Database"}, "ground_state": {"method": "r²SCAN", "program": "our DFT code", "energy_above_hull_meV_per_atom": 0, "magnetic_order": "none"}, "notes_on_the_results": {"notes": ["Within 1.5 eV of the Fermi level the density of states, per eV and atom and averaged over about 0.1 eV, is highest (0.80) at +0.75 eV. It stays above half of that from +0.28 to +1.33 eV. Within 1.5 eV of the Fermi level it is lowest (0.24) at −0.25 eV."]}, "run_times": {"this_property": ["Our DFT code, r²SCAN single point with density of states (4 atoms, 11×11×11 k-mesh, 19×19×19 k-mesh for the density of states): 31 s on 4 vCPUs (AMD EPYC)."]}}